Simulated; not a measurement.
{"formula": "Mg2AlSbO6", "space_group": "R3", "property": "quasiparticle band gap", "method": {"name": "G₀W₀ from r²SCAN, without phonons or spin–orbit coupling, but for the values that name the coupling", "program": "dft", "known_error": "In our tests on 25 oxides such as SnO₂, CaO and LaAlO₃, G₀W₀ from r²SCAN missed 12 measured band gaps by 0.4 eV on average, either way, and lay 0.3 above 13 edges of absorption."}, "notes": ["For the gap with spin–orbit coupling, each band edge is moved as the coupling moves it in r²SCAN.", "Excitons absorb light below this gap: by some tens of meV in a covalent semiconductor, by up to several tenths of an eV in an oxide, and by 1 to 4 eV where molecular ions or separate groups, such as NO₂⁻ or VO₄³⁻, hold them.", "The DFT code gives the quasiparticle levels, and our own scripts extrapolate them in plane waves and k-points and interpolate them onto a denser mesh of k-points.", "Coordinates of k are in the reciprocal axes of the conventional cell."], "structure": {"cell": {"a": 5.072, "c": 13.479}, "sites": [["Mg", "3a", 0, 0, 0], ["Mg", "3a", 0, 0, 0.4996], ["Al", "3a", 0, 0, 0.2111], ["Sb", "3a", 0, 0, 0.7088], ["O", "9b", 0.0453, 0.6994, 0.2784], ["O", "9b", 0.0508, 0.3579, 0.7806]], "relaxed_in": "r²SCAN", "starting_structure": "a calculated one from the Alexandria database"}, "values": {"band_gap_eV": 6.31, "gap_type": "indirect", "valence_top_at": "near k = (0.17, 0.13, 0.04)", "conduction_bottom_at": "Γ", "least_direct_gap_eV": 6.42, "least_direct_gap_at": "Γ", "numerical_error_eV": 0.07, "quasiparticle_weight_at_valence_top": 0.79, "quasiparticle_weight_at_conduction_bottom": 0.84, "gap_between_the_same_states_in_r²SCAN_eV": 4.16, "gap_between_the_same_states_with_bare_exchange_eV": 13.8, "band_gap_with_spin_orbit_eV": 6.31, "least_direct_gap_with_spin_orbit_eV": 6.42}, "ground_state": {"method": "r²SCAN", "program": "dft", "energy_above_hull_meV_per_atom": 33, "band_gap_eV": 4.15, "band_gap_with_spin_orbit_eV": 4.16, "magnetic_order": "none"}, "notes_on_the_results": {"notes": ["On 64 k-points, with the screening and the empty bands cut off at 100 eV, G₀W₀'s gap is an unconverged 6.07 eV. Extrapolating the mesh, from 27 and 64 points, changes that by −0.01 eV. Extrapolating the basis, by runs with harder PAW files and cutoffs of up to 260 eV on a coarser mesh, and by a remainder that is fitted to higher cutoffs in small cells, changes it by +0.26 eV. An edge lies between the mesh's points, where the correction is interpolated. The numerical error is about ±0.07 eV, mostly from the basis.", "Spin–orbit coupling changes r²SCAN's gap by under 0.02 eV."]}, "run_times": {"this_property": ["G₀W₀@r²SCAN quasiparticle energies with their ground state, 6 runs (10 atoms): from 10 s (2×2×2 k-mesh, 264 bands, 100 eV screening cutoff) to 44 s (2×2×2 k-mesh, 997 bands, 260 eV screening cutoff) on 4 vCPUs (Intel Xeon), summing to 2.2 min.", "r²SCAN single point with band energies, 2 runs (10 atoms, 98 k-points): 5 s (bands at 5 k-points) and 5 s (bands at 2 k-points) on 4 vCPUs (Intel Xeon).", "r²SCAN+SOC single point with band energies (10 atoms, 98 k-points, with a search for the band edges over many further k-points): 9 s on 16 vCPUs (AMD EPYC).", "Together these used 12 vCPU-minutes."]}}